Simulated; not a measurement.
{"formula": "Ca3LaPd8", "space_group": "R3m", "property": "plasma frequency and Fermi velocity", "method": {"name": "r²SCAN", "program": "Our DFT code and BoltzTraP2 26.3.1", "known_error": "In our tests on 28 metals, its plasma frequencies missed the measured ones by 13% in the median and were mostly too high, most of all in the magnets Fe and FeSn, at 1.7 and 2.6 times the measured."}, "notes": ["BoltzTraP2 interpolated the bands from 290 irreducible k-points. The sums over the Fermi surface are at 300 K, without spin–orbit coupling. The plasma frequency is Drude's, unscreened. All electrons are taken to have one mean free path λ, which isn't calculated. Correlations that make electrons heavier are left out."], "structure": {"cell": {"a": 5.45, "c": 26.789}, "sites": [["Ca", "3a", 0, 0, 0], ["Ca", "3a", 0, 0, 0.1224], ["Ca", "3a", 0, 0, 0.4927], ["La", "3a", 0, 0, 0.62], ["Pd", "3a", 0, 0, 0.3088], ["Pd", "3a", 0, 0, 0.8084], ["Pd", "9b", 0.1662, 0.8338, 0.8917], ["Pd", "9b", 0.1667, 0.8333, 0.392]], "relaxed_in": "r²SCAN", "starting_structure": "a calculated one from the Alexandria database"}, "values": {"plasma_frequency_eV": 2.98, "rms_fermi_velocity_1e5_m_per_s": 3.19, "resistivity_times_mean_free_path_1e-16_ohm_m2": 19.8, "lowest_plasma_frequency_eV": 2.81, "highest_plasma_frequency_eV": 3.06, "resistivity_times_mean_free_path_along_best_axis_1e-16_ohm_m2": 19.1, "resistivity_times_mean_free_path_along_worst_axis_1e-16_ohm_m2": 21.4}, "ground_state": {"method": "r²SCAN", "program": "our DFT code", "energy_above_hull_meV_per_atom": 4, "magnetic_order": "none"}, "repeats": [{"of": "a sum over the Fermi surface", "report": ["Fermi surface at 300 K, on the structure that our DFT code relaxed, by BoltzTraP2 on VASP's bands in r²SCAN without spin–orbit coupling.", "The plasma frequency is 3.06 eV in the ab plane and 2.82 along c, with a root mean square of 2.98. The root-mean-square velocity is 3.19 × 10⁵ m/s. On its own k-mesh and at 300 K, this sum has 0.64 states per eV and atom at the Fermi level.", "With one mean free path for all electrons, the resistivity times that path is 19.0 × 10⁻¹⁶ Ω m² in the ab plane and 21.4 along c, with a harmonic mean of 19.7.", "Each run chooses its own uniform k-mesh, which here has 2,916 points, so part of any difference from another run may be the mesh's."], "run_times": {"this_calculation": ["BoltzTraP2, band interpolation and Boltzmann transport, 3 runs (12 atoms, 8 bands): from 3 s (48 irreducible k-points) to 5 s (290 irreducible k-points) on 4 vCPUs, summing to 11 s."]}}], "notes_on_the_results": {"notes": ["The plasma frequency is 3.06 eV in the ab plane and 2.81 along c, with a root mean square of 2.98. On their own k-mesh, these sums have 0.64 states per eV and atom at the Fermi level.", "The resistivity times λ is 19.1 × 10⁻¹⁶ Ω m² in the ab plane and 21.4 along c, with a harmonic mean of 19.8."]}, "run_times": {"this_property": ["Our DFT code, r²SCAN single point with band energies (12 atoms, 196 k-points, bands at 48 k-points): 44 s on 4 vCPUs (AMD EPYC).", "Our DFT code, r²SCAN single point with band energies, 4 runs (12 atoms, 196 k-points): from 17 s (bands at 98 k-points) to 48 s (bands at 320 k-points) on 16 vCPUs (AMD EPYC), summing to 2.4 min.", "BoltzTraP2, band interpolation and Boltzmann transport, 3 runs (12 atoms, 8 bands): from 3 s (48 irreducible k-points) to 6 s (98 irreducible k-points) on 4 vCPUs (Intel Xeon), summing to 13 s.", "Together these used 43 vCPU-minutes."]}}